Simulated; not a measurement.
{"formula": "C13H17ClN2O", "space_group": "P-1", "property": "band gap", "method": {"name": "HSE06, without phonons or spin–orbit coupling, but for the values that name the coupling", "program": "dft", "known_error": "In our tests on crystals of molecules or rare-gas atoms, HSE06's gap was 2 to 4.6 eV narrower than our G₀W₀'s and 3.8 narrower than one measured band gap, though 0.3 above one edge of absorption."}, "notes": ["Coordinates of k are in the reciprocal axes of the conventional cell."], "structure": {"cell": {"a": 6.851, "b": 8.276, "c": 11.327, "alpha": 70.84, "beta": 85.59, "gamma": 87.82}, "sites": [["C", "2i", 0.0336, 0.098, 0.2633], ["C", "2i", 0.0902, 0.6872, 0.6657], ["C", "2i", 0.0955, 0.5467, 0.6251], ["C", "2i", 0.1058, 0.921, 0.3394], ["C", "2i", 0.1368, 0.1643, 0.1347], ["C", "2i", 0.1924, 0.8935, 0.7479], ["C", "2i", 0.2535, 0.7459, 0.7037], ["C", "2i", 0.2766, 0.4653, 0.6207], ["C", "2i", 0.2711, 0.1761, 0.9403], ["C", "2i", 0.2724, 0.3553, 0.9538], ["C", "2i", 0.3232, 0.9101, 0.3605], ["C", "2i", 0.4324, 0.6635, 0.6993], ["C", "2i", 0.4433, 0.5226, 0.6571], ["H", "2i", 0.0368, 0.499, 0.399], ["H", "2i", 0.0184, 0.8856, 0.4289], ["H", "2i", 0.0706, 0.8305, 0.2921], ["H", "2i", 0.1704, 0.9398, 0.0865], ["H", "2i", 0.1713, 0.4211, 0.1197], ["H", "2i", 0.2292, 0.8711, 0.8444], ["H", "2i", 0.1796, 0.4455, 0.8884], ["H", "2i", 0.184, 0.1749, 0.864], ["H", "2i", 0.2576, 1.0142, 0.6883], ["H", "2i", 0.2872, 0.3547, 0.5889], ["H", "2i", 0.3624, 1.0022, 0.4049], ["H", "2i", 0.3614, 0.7825, 0.4217], ["H", "2i", 0.4117, 0.9345, 0.272], ["H", "2i", 0.4193, 0.1285, 0.9265], ["H", "2i", 0.4201, 0.4051, 0.943], ["H", "2i", 0.4185, 0.5453, 0.3431], ["H", "2i", 0.438, 0.2958, 0.2698], ["O", "2i", 0.0762, 0.219, 0.3263], ["N", "2i", 0.1776, 0.0715, 0.061], ["N", "2i", 0.1883, 0.3242, 0.082], ["Cl", "2i", 0.211, 0.6862, 0.1053]], "relaxed_in": "r²SCAN+rVV10", "starting_structure": "a measured one from the Crystallography Open Database"}, "values": {"band_gap_eV": 4.86, "gap_type": "direct", "valence_top_at": "zone-boundary point k = (0.5, 0, 0.5)", "conduction_bottom_at": "zone-boundary point k = (0.5, 0, 0.5)", "least_direct_gap_eV": 4.86, "band_gap_with_spin_orbit_eV": 4.86}, "ground_state": {"method": "r²SCAN+rVV10", "program": "dft", "energy_above_hull_meV_per_atom": 158, "band_gap_eV": 3.99, "magnetic_order": "none"}, "notes_on_the_results": {"notes": ["The valence bands are as high at a point near k = (0.19, −0.17, 0.1), to within 0.01 eV.", "Spin–orbit coupling doesn't change the gap in r²SCAN on this structure, and so is taken not to change HSE06's.", "The remaining notes are on the crystal's structure and ground state.", "Its volume ends 7% smaller than in the measured structure from which it began. The calculation leaves out thermal and zero-point expansion."]}, "run_times": {"this_property": ["HSE06 single point with band energies (68 atoms, 12 k-points, bands at 8 k-points): 43 s on 32 vCPUs (Intel Xeon).", "r²SCAN single point, 2 runs (68 atoms): 9 s (18 k-points) and 29 s (72 k-points) on 16 vCPUs (Intel Xeon).", "r²SCAN single point with band energies, 3 runs (68 atoms, 18 k-points): from 16 s (bands at 15 k-points) to 42 s (bands at 95 k-points) on 16 vCPUs (Intel Xeon), summing to 79 s.", "r²SCAN+SOC single point with band energies (68 atoms, 18 k-points, with a search for the band edges over many further k-points): 25 s on 16 vCPUs (AMD EPYC).", "Together these used 61 vCPU-minutes.", "Of these, the runs added for a study of the band edges with spin–orbit coupling (methods run: r²SCAN, r²SCAN+SOC) used 38 vCPU-minutes.", "A calculation may also rest on runs that weren't added for it."]}}